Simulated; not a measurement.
{"formula": "Nb12MoO33", "space_group": "P1", "property": "piezoelectric response", "method": {"name": "r²SCAN, from the Berry phases and stresses of strained cells, the Born charges and the vibrations at Γ, at 0 K", "program": "dft", "known_error": "In our tests of r²SCAN on three crystals like wurtzite, d₃₃ was 2 to 20% from the measured one, and a soft crystal's coefficients, or those whose electrons' and atoms' parts largely cancel, can be much further off."}, "notes": ["The coefficients are the independent ones of one domain, in Voigt's notation, with x along a and y in the plane of a and b. e is for a held strain, and d for a free crystal. Both change sign in the inverted crystal.", "The remaining notes are on the crystal's structure and ground state.", "The gap in r²SCAN is typically 20 to 30% too narrow, by our tests."], "values": {"largest_longitudinal_e_C_per_m2": 0.09, "largest_longitudinal_d_pC_per_N": 0.7, "largest_shear_d_pC_per_N": 1.5, "size_of_hydrostatic_d_pC_per_N": 0.1, "largest_longitudinal_g_mV_m_per_N": 1.9, "largest_thickness_coupling_k2_percent": 0.0, "largest_shear_thickness_coupling_k2_percent": 0.0, "largest_clamped_film_e31f_C_per_m2": 0.17, "largest_harvesting_figure_GPa": 0.07, "e_C_per_m2": {"e11": -0.04, "e12": 0.08, "e13": -0.08, "e14": -0.13, "e15": 0.0, "e16": 0.0, "e21": 0.0, "e22": 0.0, "e23": -0.01, "e24": 0.0, "e25": -0.04, "e26": -0.03, "e31": 0.0, "e32": 0.0, "e33": -0.01, "e34": 0.0, "e35": 0.03, "e36": -0.04}, "d_pC_per_N": {"d11": -0.2, "d12": 0.1, "d13": 0.1, "d14": -1.5, "d15": 0.0, "d16": 0.1, "d21": 0.0, "d22": 0.0, "d23": 0.0, "d24": 0.1, "d25": -0.8, "d26": -0.5, "d31": 0.0, "d32": 0.0, "d33": 0.0, "d34": 0.0, "d35": 0.7, "d36": -1.0}}, "structure": {"cell": {"a": 3.822, "b": 11.373, "c": 15.068, "alpha": 83.55, "beta": 82.77, "gamma": 80.34}, "sites": [["Nb", "1a", 0, 0, 0], ["Nb", "1a", 0.0145, 0.2375, 0.6678], ["Nb", "1a", 0.0901, 0.4723, 0.3324], ["Nb", "1a", 0.1669, 0.9077, 0.7603], ["Nb", "1a", 0.2147, 0.1429, 0.4242], ["Nb", "1a", 0.3398, 0.8138, 0.5188], ["Nb", "1a", 0.6001, 0.7538, 0.0548], ["Nb", "1a", 0.7091, 0.4247, 0.1494], ["Nb", "1a", 0.7624, 0.66, 0.8134], ["Nb", "1a", 0.8244, 0.0953, 0.2413], ["Nb", "1a", 0.9137, 0.3302, 0.9059], ["Nb", "1a", 0.9329, 0.5676, 0.5737], ["Mo", "1a", 0.2133, 0.7838, 0.2868], ["O", "1a", 0.0124, 0.5293, 0.4425], ["O", "1a", 0.0357, 0.6541, 0.2727], ["O", "1a", 0.0713, 0.8041, 0.0556], ["O", "1a", 0.0872, 0.9426, 0.883], ["O", "1a", 0.1118, 0.063, 0.7119], ["O", "1a", 0.1369, 0.1846, 0.5365], ["O", "1a", 0.1607, 0.3093, 0.3679], ["O", "1a", 0.186, 0.4379, 0.1839], ["O", "1a", 0.2427, 0.7079, 0.8065], ["O", "1a", 0.2588, 0.8481, 0.6356], ["O", "1a", 0.2863, 0.9663, 0.4627], ["O", "1a", 0.3126, 0.0914, 0.2777], ["O", "1a", 0.3799, 0.3329, 0.918], ["O", "1a", 0.417, 0.6125, 0.5575], ["O", "1a", 0.4318, 0.7525, 0.3849], ["O", "1a", 0.4981, 0.8151, 0.1888], ["O", "1a", 0.5147, 0.9551, 0.0162], ["O", "1a", 0.5484, 0.2347, 0.6557], ["O", "1a", 0.6109, 0.4762, 0.2959], ["O", "1a", 0.6429, 0.6013, 0.1109], ["O", "1a", 0.6713, 0.7195, 0.938], ["O", "1a", 0.6868, 0.8597, 0.7672], ["O", "1a", 0.7386, 0.1297, 0.3897], ["O", "1a", 0.7663, 0.2583, 0.2058], ["O", "1a", 0.7888, 0.383, 0.0371], ["O", "1a", 0.8172, 0.5047, 0.8618], ["O", "1a", 0.8427, 0.625, 0.6906], ["O", "1a", 0.8617, 0.7635, 0.518], ["O", "1a", 0.8921, 0.9135, 0.3009], ["O", "1a", 0.9134, 0.0383, 0.1312], ["O", "1a", 0.9413, 0.1583, 0.9605], ["O", "1a", 0.9638, 0.2838, 0.7869], ["O", "1a", 0.9897, 0.4093, 0.6131]], "relaxed_in": "r²SCAN", "starting_structure": "a guess, made by putting other elements into another crystal's structure, and relaxing or resizing it with learned potentials"}, "ground_state": {"method": "r²SCAN", "program": "dft", "energy_above_hull_meV_per_atom": 0, "magnetic_order": "none"}, "notes_on_the_results": {"notes": ["Elastic constants, with the atoms free and no field: C₁₁ = 294, C₁₂ = 128, C₁₃ = 112, C₂₂ = 297, C₂₃ = 79.7, C₃₃ = 304, C₄₄ = 83.8, C₅₅ = 51.9 and C₆₆ = 47.5 GPa, among others.", "The longitudinal e is largest in size along (x, y, z) = (0.63, 0.51, 0.58), at −0.09 C/m². Of that, +0.01 comes from the electrons with the atoms held, and −0.10 from the atoms' shifts, to which the vibration at 468 cm⁻¹ (94% O, by kinetic energy) gives −0.17.", "A plate's most nearly longitudinal thickness vibration has a coupling k² of under 0.1%, however the plate is cut. A shear thickness vibration's k² is under 0.1% in any cut.", "In a film that its substrate holds in the plane, the transverse coefficient e₃₁,f, which is the charge on its faces for a stretch in the plane, is up to 0.17 C/m² in size, with the film's normal along (x, y, z) = (0.99, −0.08, −0.08). With that normal, e₃₁,f is +0.17 C/m² for a stretch along (x, y, z) = (0.03, 0.87, −0.49), against −0.12 for one across that. Of the +0.17, −0.02 comes from the electrons with the atoms held, and +0.19 from the atoms' shifts, to which the vibration at 468 cm⁻¹ (94% O, by kinetic energy) gives +0.52. The harvesting figure e₃₁,f²/ε is up to 0.07 GPa, with the normal along (x, y, z) = (0.99, −0.08, −0.09), where the film's relative permittivity is 46.1.", "In size, the largest longitudinal d is 0.7 pC/N, along (x, y, z) = (−0.55, −0.48, 0.68). The largest voltage coefficient g of a plate with electrodes on its faces, which is d over the free crystal's permittivity, both along its normal, is 1.9 mV m/N, along (x, y, z) = (−0.55, −0.49, 0.68). The largest shear coefficient of any cut is 1.5 pC/N in size, with the field along a, and the shear in the plane normal to the field. The hydrostatic coefficient, which is the polarisation that an equal pressure on all sides gives, is 0.1 pC/N in size."]}, "run_times": {"this_property": ["r²SCAN DFPT Γ-point phonons, permittivity and Born charges with their ground state (46 atoms, 28 k-points, further k-points of its own for the field's response): 17 min on 16 vCPUs (Intel Xeon).", "r²SCAN single point with Berry-phase polarisation, 13 runs (46 atoms, 42 k-points): 36 to 74 s each on 16 vCPUs (Intel Xeon), summing to 12 min.", "Together these used 7.7 vCPU-hours."]}}